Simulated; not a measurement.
{"formula": "CoPd6Ag", "space_group": "P4/mmm", "property": "altermagnetism and spin splitting", "method": {"name": "r²SCAN", "program": "dft", "known_error": "Its classing of a given order agreed with a second analysis for all 137 antiferromagnets in our tests, so it is as sure as the calculated order and structure."}, "notes": ["In the calculated order, spins are parallel out to 5.52 Å, and opposed in 1/3 of the Co–Co pairs at 7.81 Å and in half at 8.73 Å. The real crystal's pattern can be another.", "The remaining notes are on the crystal's structure and ground state.", "r²SCAN puts the magnetic metals Cr, Fe and Co too low in energy beside many of their compounds, so one that has been made can seem unstable, most of all where that element is among its competing phases.", "r²SCAN can give a metal moments that are too large, or that the real one lacks, and can choose the wrong order."], "caution": "The crystal's structure or ground state is in some doubt; see the notes after the results.", "values": {"is_altermagnet": false, "largest_spin_moment_within_a_sphere_μB": 2.34}, "structure": {"cell": {"a": 3.903, "c": 7.815}, "sites": [["Co", "1a", 0, 0, 0], ["Pd", "1c", 0.5, 0.5, 0], ["Pd", "1d", 0.5, 0.5, 0.5], ["Pd", "4i", 0, 0.5, 0.2395], ["Ag", "1b", 0, 0, 0.5]], "relaxed_in": "r²SCAN", "starting_structure": "a calculated one from the Alexandria database"}, "ground_state": {"method": "r²SCAN", "program": "dft", "energy_above_hull_meV_per_atom": 25, "magnetic_order": "antiferromagnetic", "kind_of_order_is_decided_in_this_method": false}, "notes_on_the_results": {"notes": ["It isn't an altermagnet, since a translation takes one spin's atoms to the other's, which makes the two spins' bands the same at every k-point. None of the orders that were searched is one.", "The remaining notes are on the crystal's structure and ground state.", "The magnetic order is undecided, since the lowest states are too close to rank with confidence."]}}